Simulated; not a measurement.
{"formula": "K2TlUBr8", "space_group": "P2/m", "property": "effective masses", "method": {"name": "r²SCAN+U without spin–orbit coupling or phonons, as the bare bands' conductivity masses, averaged over each edge's carriers at 300 K", "program": "The DFT code and BoltzTraP2 26.3.1", "known_error": "We have no test on magnets or on bands as narrow as its electrons', whose masses depend strongly on the functional and the U, and whose real carriers often hop as small polarons."}, "notes": ["A carrier's mass is the harmonic mean over directions.", "The distance to the next band is the least at one k-point, among the states within 0.1 eV of the edge.", "The moments are held in their order, which a real crystal may have lost at 300 K. Another order, even of nearly the same energy, can halve or double a heavy mass.", "Values are capped at 50 mₑ. A heavier mass is only rough, and the interpolation's noise can make it far too light.", "These masses can depend strongly on the U, and with the same U two codes differed by a quarter in one of our tests. Real carriers in such a crystal may hop as small polarons, which are left out.", "In reality an actinide's 5f bands are much changed by spin–orbit coupling and by correlation, which are left out, so the figures for any edge that is made of them are only a rough guide.", "The remaining notes are on the crystal's structure and ground state.", "The ground state's moments on uranium are the spins alone, without the orbital moments that spin–orbit coupling brings. The real moments on uranium, and their order, may be quite different, or they may vanish.", "In our tests on UO₂, CeO₂ and CeF₃, the gap in r²SCAN+U was about 1 to 3 eV too narrow (against the measured gaps in Chen and Kaltsoyannis, J. Phys. Chem. C 126, 11426, 2022; Lukens et al., Chemical Science, 2023; and Itoh et al., Journal of Luminescence, 2009).", "r²SCAN+U can choose the wrong magnetic order, or give one to a crystal that really has none."], "caution": "Some of these results are doubtful; see the notes after them.", "structure": {"cell": {"a": 7.128, "b": 9.417, "c": 7.043, "beta": 93.85}, "sites": [["K", "2i", 0, 0.2515, 0], ["Tl", "1g", 0.5, 0, 0.5], ["U", "1h", 0.5, 0.5, 0.5], ["Br", "2m", 0.2691, 0, 0.1636], ["Br", "2n", 0.2828, 0.5, 0.16], ["Br", "4o", 0.2746, 0.2798, 0.6313]], "relaxed_in": "r²SCAN+U (U = 1 eV on uranium)", "starting_structure": "a calculated one from the Alexandria database"}, "values": {"electron_mass_mₑ": 3.3, "electron_masses_by_direction_mₑ": {"along b": 1.5, "at 4° from [101]": 4.4, "at 4° from [10−1]": "over 50"}, "electron_density_of_states_mass_mₑ": 3.9, "effective_density_of_conduction_states_at_300_K_per_cm3": 1.9e+20, "distance_to_the_next_conduction_band_of_its_spin_eV": 0.87, "hole_mass_mₑ": 2.9, "hole_masses_by_direction_mₑ": {"along b": 1.1, "at 5° from [101]": 7.1, "at 5° from [10−1]": "over 50"}, "hole_density_of_states_mass_mₑ": 3.7, "effective_density_of_valence_states_at_300_K_per_cm3": 1.8e+20, "distance_to_the_next_valence_band_of_its_spin_eV": 0.17}, "ground_state": {"method": "r²SCAN+U", "program": "dft", "energy_above_hull_meV_per_atom": 89, "magnetic_order": "antiferromagnetic"}, "notes_on_the_results": {"notes": ["Electrons: 1.49 mₑ along b, 4.38 at 4° from [101] and 59 at 4° from [10−1], with a harmonic mean of 3.28. Their density-of-states mass, with all bands and valleys, is 3.91 mₑ. At the edge's own wavevector, the next band of its spin lies 1.00 eV higher. Among the states within 0.1 eV of the edge, that vertical distance falls to about 0.87 eV.", "Holes: 1.13 mₑ along b, 7.13 at 5° from [101] and 57 at 5° from [10−1], with a harmonic mean of 2.88. Their density-of-states mass, with all bands and valleys, is 3.73 mₑ. At the edge's own wavevector, the next band of its spin lies 0.28 eV lower. Among the states within 0.1 eV of the edge, that vertical distance falls to about 0.17 eV.", "The gap of these bands, 0.37 eV, is well under HSE06's, 0.88, so their edges may be other states than the real ones, or have other shapes.", "The magnetic cell is twice as large as the crystal's primitive cell. That folds the bands, so the next band can be the same one, brought from another wavevector.", "The remaining notes are on the crystal's structure and ground state.", "The crystal's relaxation moved far from the starting structure.", "The ground state's band edges with spin–orbit coupling were looked for only at likely k-points, since a full search ended in a higher state. So its gap with that may be too wide."]}, "run_times": {"this_property": ["r²SCAN+U single point with band energies, 5 runs (24 atoms, 48 k-points, spin-polarised): from 72 s (bands at 25 k-points) to 3.6 min (bands at 320 k-points) on 16 vCPUs (AMD EPYC), summing to 14 min.", "BoltzTraP2, band interpolation and Boltzmann transport (24 atoms, 6 bands, 418 irreducible k-points): 3 s on 4 vCPUs (AMD EPYC).", "Together these used 3.8 vCPU-hours."]}}